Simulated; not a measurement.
{"formula": "NaAg2AlF8", "space_group": "C2/m", "property": "magnetic ordering temperature, exchange couplings and magnons", "method": {"name": "r²SCAN fit to collinear orders' energies, with a classical Monte Carlo", "program": "The DFT code and UppASD 6.0.2", "known_error": "Our tests had too few crystals with such spins to give its error."}, "notes": ["These values belong to the calculated collinear order, which may well not be the real one, and another order would have others.", "The couplings are from the energies of collinear orders, with the relaxed crystal held. 19 runs were made, in cells of up to 24 atoms. The k-meshes have 30 to 64 points.", "The Curie–Weiss temperature is much rougher than an ordering temperature, and can have the wrong sign where couplings compete.", "A coupling's neighbours are the number of such pairs that an atom of its first site has, on average.", "With the same couplings, quantum spins S would have mean-field and Curie–Weiss temperatures (S + 1)/S times as large as these classical ones.", "The remaining notes are on the crystal's structure and ground state.", "r²SCAN can choose the wrong magnetic order, or give one to a crystal that really has none."], "caution": "Some of these results are doubtful; see the notes after them.", "values": {"neel_temperature_K": null, "mean_field_temperature_K": null, "curie_weiss_temperature_K": -29, "model_keeps_the_order": null, "magnon_bandwidth_meV": null, "mean_spins_with_what_they_induce_μB": {"Ag": 1.0}, "chief_couplings": [{"pair": "Ag–Ag", "distance_Å": 3.48, "neighbours": 1, "spins": "opposed", "J_meV": -1.89}, {"pair": "Ag–Ag", "distance_Å": 5.49, "neighbours": 2, "spins": "half opposed", "J_meV": -0.99}, {"pair": "Ag–Ag", "distance_Å": 6.0, "neighbours": 2, "spins": "half opposed", "J_meV": -0.12}, {"pair": "Ag–Ag", "distance_Å": 6.79, "neighbours": 2, "spins": "opposed", "J_meV": -1.66}]}, "structure": {"cell": {"a": 7.07, "b": 6.788, "c": 6.688, "beta": 95.34}, "sites": [["Na", "2a", 0, 0, 0], ["Ag", "4i", 0.4781, 0, 0.7384], ["Al", "2c", 0, 0, 0.5], ["F", "4i", 0.2587, 0, 0.5057], ["F", "4i", 0.3123, 0, 0.0334], ["F", "8j", 0.0114, 0.1813, 0.6991]], "relaxed_in": "r²SCAN", "starting_structure": "a calculated one from the Alexandria database"}, "ground_state": {"method": "r²SCAN", "program": "dft", "energy_above_hull_meV_per_atom": 51, "magnetic_order": "antiferromagnetic"}, "notes_on_the_results": {"notes": ["They are fitted to E = −Σ J e·e over pairs of unit vectors, so a positive J favours parallel spins. There are 7 couplings, out to 6.8 Å, which take in those of longer bonds. Of the couplings, 3 are too small to tell from none, and taken as none. The fit has no separate term for 2 bonds within that reach, the shortest at 6.02 Å, so their couplings are either missing or taken in by others. The fit misses the energies by 0.10 meV per spin, where those energies span 6.3 meV per spin. So large a misfit could hide weak couplings that matter, so the results are rough. Divalent silver is like divalent copper, for which KCuF₃ came out over four times too warm, and it has hardly been tested here.", "All of one atom's couplings add up to: Ag +5.20 meV. In such a sum each counts as positive where it favours this order. In the model, parallel spins lie 6.3 meV per spin above this order, with the structure held.", "Cooled in UppASD, the model ends in a spiral or canted state, 0.09 meV per spin below this order. That gain is 3.4% of the cooled state's energy. In that state the Ag–Ag pairs at 5.49 Å that are parallel in this order have a mean cosine of −0.17, and the Ag–Ag pairs at 5.49 Å that are opposed in this order have a mean cosine of −0.17. The gain is under twice what the fit misses its own energies by, so it doesn't show which state is really lower.", "In a classical Monte Carlo (UppASD) the cooled state orders at 5.3 K, against 21 K in mean field. Since that state isn't the collinear order that was calculated, neither of its temperatures is given as a value. In one direction its order has next to no stiffness, since its layers or chains are hardly coupled or since couplings cancel, and a lone layer or chain of such spins never quite orders. So the Monte Carlo's figure is only an estimate: the temperature at which the order spreads across the finite sample that was simulated, or across one of its layers. Whether and where the real crystal orders would depend on its anisotropy and on quantum fluctuations, which are left out.", "The remaining notes are on the crystal's structure and ground state.", "Without a U, the gap in r²SCAN of a compound with moments on an open d shell can be several times too narrow."]}, "run_times": {"this_property": ["r²SCAN single point, 10 runs (24 atoms, spin-polarised): from 4 s to 16 s (both of those: 36 k-points) on 16 vCPUs, summing to 85 s.", "r²SCAN single point, 9 runs (spin-polarised): from 7 s (12 atoms, 64 k-points) to 19 s (24 atoms, 32 k-points) on 4 vCPUs (AMD EPYC), summing to 94 s.", "UppASD, classical Heisenberg Monte Carlo temperature scan with the model's ground state (4 spins and 14 couplings per cell, supercells of some thousands of spins): 45 s on 16 vCPUs (AMD EPYC).", "Together these used 41 vCPU-minutes."]}}